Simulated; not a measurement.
{"material": "GaN with Zn on 16.7% of the cation sites and Ti on 16.7% of the cation sites, as a (0001) film at 0% biaxial strain", "series": ["GaN with 8 X on cation sites and 8 Ti on cation sites, in a cell of 48 formula units, as a film at 0% strain: the element X changes", "GaN with n Zn on cation sites and n Ti on cation sites, in a cell of 48 formula units, as a film at 0% strain: the number n changes", "GaN with 8 Zn on cation sites and 8 X on cation sites, in a cell of 48 formula units, as a film at 0% strain: the element X changes", "GaN with 8 Zn on cation sites and 8 Ti on cation sites, in a cell of 48 formula units, as a film: the strain changes"], "method": "Plane-wave PAW DFT in our DFT code, with static nuclei, in a neutral periodic cell of 48 formula units, Ga32Zn8Ti8N48. Structures were searched with the learned potential PET-MAD, which also proposed the steps, and relaxed on r²SCAN+rVV10's forces at the k-point (¼, ¼, ¼). Values in r²SCAN, PBEsol and LDA are each relaxed again in that functional, on its own lattice, and HSE06's are single points on the r²SCAN+rVV10 structures. Energies, gaps and charges are taken on four k-points that include Γ, after a search for lower electronic states, which also tries spin in the main method, and in the others if the gap is narrow. A gap is between the last filled and the first empty level there, a defect's included. The smooth cutoff is centred at 570 eV, or 510 eV in HSE06. The film is a bulk cell with no surfaces, whose plane is held at this strain from the same composition's stress-free wurtzite phase (positive is tensile). Its height is free. The cations are in one fixed quasi-random arrangement. Coordinations are Hoppe's effective ones, with their weighted bond lengths. The layered structure is the wurtzite's own cell, relaxed with each column's mean buckling held at zero, so it needn't be a minimum. Two cells' levels are lined up by the mean electrostatic potential at their N atoms. There is no vibrational, surface or interface energy.", "known_errors": ["The checks against measurements give mean differences, for r²SCAN+rVV10 unless another method is named. Our marks were set beforehand. A value's is in brackets, and changes between compositions or stresses have to be within 50% of their size, with 80% going the right way.", "The lattice constant a, against AlScN and GaScN films: 0.8% off on 13 values (mark 1%); the changes are 31% off; 9 of 9 go the right way. This met our marks.", "The ratio c/a, against AlScN, AlBN, GaScN and ZnMgO films: 0.9% off on 20 values (mark 1.5%); the changes are 33% off; 12 of 12 go the right way. This met our marks.", "The HSE06 gap, against AlScN, AlBN, AlYN and ZnMgO films: 12% off on 13 values (mark 10%); the changes are 39% off; 7 of 8 go the right way. This missed our marks.", "The dopant's share past which rock salt is lower than wurtzite, against where it first appears in films: 33% off on 4 values (mark 25%). This missed our marks. It's 49% against 35 to 40% in AlScN, 37% against 58% in ZnMgO, and 19% against 30% in AlCrN.", "Other dopants weren't checked, nor the effects of vacancies or strain.", "VASP's r²SCAN+rVV10 differs by 1% on 7 energies (of 339 meV per formula unit on average).", "In undoped crystals, on 33 energies (of 350 meV per formula unit on average), the differences from the RPA are 3% for r²SCAN+rVV10, 5% for r²SCAN, 9% for PBEsol, 6% for LDA and 4% for HSE06.", "A doped cell's stress-free phases are searched twice, the second time harder. So a lower form may remain.", "Another quasi-random arrangement of the dopants changed 36 energies between phases by 5% on average, and 27 meV per formula unit at most."], "energy_over_the_wurtzite_phase_meV_per_formula_unit": {"layered hexagonal (held flat)": {"r²SCAN+rVV10": 409.0, "r²SCAN": 407.7, "PBEsol": 385.1, "LDA": 402.2, "HSE06": 418.5, "methods_agree_on_the_sign": "yes"}}, "lowest_of_these": {"r²SCAN+rVV10": "wurtzite", "r²SCAN": "wurtzite", "PBEsol": "wurtzite", "LDA": "wurtzite", "HSE06": "wurtzite"}, "changes": {"from": "GaN with Zn on 16.7% of the cation sites and Ti on 16.7% of the cation sites, stress-free", "the layered hexagonal (held flat) phase's energy over the wurtzite phase's, in meV per formula unit": {"r²SCAN+rVV10": 103.9, "r²SCAN": 93.3, "PBEsol": 98.4, "LDA": 108.3, "HSE06": 106.1, "methods_agree_on_the_sign": "yes"}, "the wurtzite phase's gap, in eV": {"r²SCAN+rVV10": 0.0, "r²SCAN": 0.0, "PBEsol": 0.0, "LDA": 0.01, "HSE06": 0.0, "methods_agree_on_the_sign": "too close to tell"}, "the wurtzite phase's last filled and first empty levels, in eV": {"HSE06": [0.0, 0.0]}}, "phases": {"wurtzite": {"search": "PET-MAD relaxed 17 starts, of which 17 kept this phase, and r²SCAN+rVV10 refined 1.", "r²SCAN+rVV10": {"a_A": 3.209, "c_A": 5.182, "c_over_a": 1.615, "mean_u": 0.3787, "least_and_most_buckling_of_a_column_A": [0.56, 0.68], "volume_per_cation_site_A3": 23.11, "by_element": {"Ga": {"coordination": 3.9, "bond_A": 1.944, "bader_charge_e": 1.66}, "Zn": {"coordination": 3.9, "bond_A": 2.022, "bader_charge_e": 1.12}, "Ti": {"coordination": 3.9, "bond_A": 1.924, "bader_charge_e": 2.04}, "N": {"coordination": 3.9, "bond_A": 1.952, "bader_charge_e": -1.64}}, "mean_stress_in_the_plane_GPa": 0.0}, "r²SCAN": {"a_A": 3.217, "c_A": 5.194}, "PBEsol": {"a_A": 3.211, "c_A": 5.187}, "LDA": {"a_A": 3.181, "c_A": 5.14}, "gap_eV": {"r²SCAN+rVV10": 1.57, "r²SCAN": 1.59, "PBEsol": 1.33, "LDA": 1.28, "HSE06": 2.47}}, "layered hexagonal (held flat)": {"r²SCAN+rVV10": {"a_A": 3.209, "c_A": 4.91, "c_over_a": 1.53, "mean_u": 0.5, "least_and_most_buckling_of_a_column_A": [0.0, 0.0], "volume_per_cation_site_A3": 21.9, "by_element": {"Ga": {"coordination": 3.1, "bond_A": 1.857, "bader_charge_e": 1.69}, "Zn": {"coordination": 3.1, "bond_A": 1.911, "bader_charge_e": 1.13}, "Ti": {"coordination": 3.7, "bond_A": 1.9, "bader_charge_e": 2.04}, "N": {"coordination": 3.2, "bond_A": 1.873, "bader_charge_e": -1.66}}, "mean_stress_in_the_plane_GPa": -19.3}, "r²SCAN": {"a_A": 3.217, "c_A": 4.955}, "PBEsol": {"a_A": 3.211, "c_A": 4.925}, "LDA": {"a_A": 3.181, "c_A": 4.868}, "gap_eV": {"r²SCAN+rVV10": 1.41, "r²SCAN": 1.42, "PBEsol": 1.17, "LDA": 1.13, "HSE06": 2.3}, "last_filled_and_first_empty_levels'_shifts_from_the_wurtzite_phase_eV": {"HSE06": [0.16, -0.01]}}}, "r²SCAN+rVV10_structure_of_the_wurtzite_phase": {"cell_A": [[9.628, 0.0, 0.0], [0.0, 11.118, 0.0], [0.0, 0.0, 10.364]], "fractional_positions": {"Ga": "0.9961 0.9999 0.9990; 0.1673 0.2463 0.0023; 0.0041 0.1648 0.2514; 0.9979 0.0015 0.5037; 0.1688 0.2465 0.5047; 0.0013 0.1672 0.7503; 0.1666 0.4132 0.7468; 0.9967 0.6690 0.2532; 0.1667 0.9233 0.2511; 0.0009 0.4985 0.5055; 0.9955 0.6675 0.7457; 0.1679 0.9219 0.7488; 0.3305 0.1648 0.2517; 0.4994 0.4115 0.2520; 0.4993 0.2449 0.5054; 0.3333 0.5002 0.9990; 0.5031 0.7530 0.9912; 0.5007 0.9242 0.2529; 0.5061 0.7563 0.5034; 0.4985 0.9167 0.7512; 0.8335 0.2453 0.9972; 0.6652 0.1632 0.2519; 0.6658 0.9999 0.5020; 0.8337 0.2455 0.5027; 0.6644 0.1654 0.7475; 0.8306 0.4148 0.7470; 0.6634 0.4997 0.9947; 0.8314 0.9219 0.2526; 0.6678 0.4988 0.5040; 0.8327 0.7542 0.5029; 0.6661 0.6665 0.7503; 0.8327 0.9193 0.7534", "Zn": "0.1687 0.4121 0.2533; 0.3384 0.9989 0.9993; 0.3369 0.0027 0.5045; 0.3353 0.1636 0.7492; 0.5009 0.4138 0.7474; 0.3350 0.6690 0.7469; 0.6662 0.9974 0.9986; 0.8274 0.7557 0.9979", "Ti": "0.0000 0.4997 0.9963; 0.1645 0.7529 0.9957; 0.1665 0.7533 0.5004; 0.4985 0.2483 0.9958; 0.3350 0.6673 0.2425; 0.3331 0.4980 0.5011; 0.8361 0.4140 0.2484; 0.6692 0.6676 0.2474", "N": "0.9987 0.9998 0.1891; 0.1654 0.2458 0.1881; 0.0004 0.1666 0.4389; 0.1671 0.4189 0.4471; 0.9994 0.0021 0.6894; 0.1606 0.2516 0.6895; 0.0008 0.1676 0.9397; 0.1654 0.4176 0.9404; 0.9933 0.5043 0.1847; 0.1643 0.7497 0.1889; 0.0002 0.6655 0.4413; 0.1563 0.9106 0.4379; 0.9981 0.5001 0.6924; 0.1569 0.7536 0.6820; 0.0056 0.6607 0.9366; 0.1597 0.9115 0.9386; 0.3328 0.9986 0.1959; 0.5009 0.2492 0.1880; 0.3330 0.1734 0.4366; 0.5025 0.4169 0.4393; 0.3330 0.9926 0.6934; 0.5059 0.2471 0.6866; 0.3349 0.1737 0.9469; 0.4970 0.4169 0.9479; 0.3407 0.5048 0.1912; 0.5023 0.7495 0.1903; 0.3356 0.6678 0.4321; 0.5068 0.9140 0.4370; 0.3259 0.4984 0.6797; 0.5065 0.7499 0.6859; 0.3290 0.6679 0.9493; 0.5010 0.9108 0.9355; 0.6673 0.0011 0.1942; 0.8340 0.2510 0.1894; 0.6681 0.1673 0.4386; 0.8360 0.4157 0.4346; 0.6680 0.9997 0.6885; 0.8341 0.2500 0.6895; 0.6665 0.1744 0.9366; 0.8342 0.4167 0.9408; 0.6699 0.4980 0.1912; 0.8311 0.7509 0.1989; 0.6699 0.6648 0.4333; 0.8342 0.9176 0.4409; 0.6736 0.5033 0.6872; 0.8323 0.7514 0.6893; 0.6623 0.6612 0.9391; 0.8390 0.9198 0.9361"}}, "run_times": ["one phase's search with PET-MAD, and its r²SCAN+rVV10 relaxations in our DFT code, 2 runs (96 atoms): 137 to 184 s each on 8 vCPUs (AMD EPYC).", "one phase's r²SCAN+rVV10 relaxations in our DFT code as a clamped film, with starts and steps from PET-MAD (96 atoms): 123 s on 8 vCPUs (AMD EPYC).", "one route's r²SCAN+rVV10 relaxations and elastic bands in our DFT code, with starts and steps from PET-MAD (96 atoms): 816 s on 8 vCPUs (AMD EPYC 9755).", "r²SCAN+rVV10 single points in our DFT code, with a search for lower electronic states and Bader charges (96 atoms): 766 s on 8 vCPUs (AMD EPYC 9755).", "the phases, bands and saddle relaxed again in r²SCAN, in our DFT code, with steps from PET-MAD (96 atoms): 721 s on 8 vCPUs (AMD EPYC 9755).", "r²SCAN single points in our DFT code, with a search for lower electronic states (96 atoms): 301 s on 8 vCPUs (AMD EPYC 9755).", "the phases, bands and saddle relaxed again in PBEsol, in our DFT code, with steps from PET-MAD (96 atoms): 489 s on 8 vCPUs (AMD EPYC 9755).", "PBEsol single points in our DFT code, with a search for lower electronic states (96 atoms): 107 s on 8 vCPUs (AMD EPYC 9755).", "the phases, bands and saddle relaxed again in LDA, in our DFT code, with steps from PET-MAD (96 atoms): 609 s on 8 vCPUs (AMD EPYC 9755).", "LDA single points in our DFT code, with a search for lower electronic states (96 atoms): 86 s on 8 vCPUs (AMD EPYC 9755).", "HSE06 single points in our DFT code, with a search for lower electronic states (96 atoms): 33 s on one H100."]}